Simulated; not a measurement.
{"formula": "Y2Ag2Zn", "space_group": "P4/mbm", "property": "relaxed structure and formation energy", "method": {"name": "r²SCAN", "program": "dft", "known_error": "On alloys and other crystals with few anions or none in our tests, it missed measured formation enthalpies by 0.05 eV per atom and volumes by 1.5% on average. Its competing phases and elements may have used any of our builds. Put on one zero, their energies agreed within 0.13 meV per atom in nine of ten, but about one magnetic run in fifty ended in another state."}, "notes": ["A learned potential took the relaxation's first steps, and DFT finished it. No distortion of lower symmetry was looked for, except any that an order of spins or orbitals brings, so the crystal may be unstable against one.", "The hull is built from a list of measured and predicted phases of these elements, in the same method. Most of those were relaxed by a learned potential and then loosely by DFT, which in a few left the potential's cell as it was.", "In our tests the cohesive energies of 22 transition metals missed by 0.4 eV per atom on average, and a compound carries its elements' errors in proportion.", "The states at the Fermi level are averaged over about 0.1 eV.", "The formation energy is relative to hcp Y (ferromagnetic in r²SCAN, unlike the real metal; the moments lower that metal by about 40 meV per Y atom), fcc Ag and hcp Zn.", "Our list of phases has no other structure of this formula, so none was compared."], "caution": "Some of these results are doubtful; see the notes after them.", "values": {"formation_energy_eV_per_atom": -0.239, "energy_above_hull_meV_per_atom": 120, "cohesive_energy_eV_per_atom": 3.33, "band_gap_eV": 0.0, "states_at_fermi_level_per_eV_per_atom": 0.93, "unenhanced_sommerfeld_coefficient_mJ_per_K2_per_mol_of_atoms": 2.2, "density_g_per_cm3": 6.66, "volume_Å3_per_atom": 22.88, "magnetic_order": "none", "kind_of_order_is_decided_in_this_method": false, "list_of_orders": [{"order": "parallel spins", "energy_meV_per_magnetic_atom": -1.0}, {"order": "no moments", "energy_meV_per_magnetic_atom": 0}], "dimensions_of_bonding": 3, "is_polar": false, "nearest_neighbours_Å": {"Ag–Ag": 2.77, "Y–Ag": 2.89, "Ag–Zn": 2.99}, "neighbours": {"Y": "6 Ag (2 at 2.89 and 4 at 3.06 Å) and 4 Zn at 3.43 Å", "Ag": "1 Ag at 2.77 Å, 6 Y (2 at 2.89 and 4 at 3.06 Å) and 2 Zn at 2.99 Å", "Zn": "4 Ag at 2.99 Å and 8 Y at 3.43 Å"}, "shortest_distances_of_other_pairs_Å": {"Y–Y": 3.77, "Zn–Zn": 3.95}, "lowest_mixture_of_other_formulas": [{"formula": "YAg", "space_group": "Pm-3m", "share_of_atoms": 0.4, "formation_energy_eV_per_atom": -0.323, "structure_is_from": "the Materials Project"}, {"formula": "YAg2", "space_group": "I4/mmm", "share_of_atoms": 0.3, "formation_energy_eV_per_atom": -0.315, "structure_is_from": "the Materials Project"}, {"formula": "YZn2", "space_group": "Imma", "share_of_atoms": 0.3, "formation_energy_eV_per_atom": -0.453, "structure_is_by_analogy": true}], "energy_above_that_mixture_meV_per_atom": 120}, "structure": {"cell": {"a": 7.613, "c": 3.948}, "sites": [["Y", "4g", 0.1752, 0.6752, 0], ["Ag", "4h", 0.3715, 0.8715, 0.5], ["Zn", "2b", 0, 0, 0.5]], "relaxed_in": "r²SCAN", "before_relaxation": {"source": "a calculated one from the Alexandria database", "space_group": "P4/mbm", "cell": {"a": 7.652, "c": 3.992}, "sites": [["Y", "4g", 0.1743, 0.6743, 0], ["Ag", "4h", 0.3706, 0.8706, 0.5], ["Zn", "2b", 0, 0, 0.5]]}}, "notes_on_the_results": {"notes": ["The magnetic order is undecided, since the lowest states are too close to rank with confidence. One of them has a net moment of 0.4 μB per formula unit, and the values are for another.", "This is the lowest state found from eight collinear starts. The list's distances and energies, per Y, are from rougher runs with fewer k-points, on the structure to which parallel spins first relaxed. The differences below zero are too small for those runs to tell, and the lowest had no final run."]}, "run_times": {"relaxation_and_ground_state": ["The learned potential PET-MAD, first guess at the structure, which DFT may not use (10 atoms): 12 s on 4 vCPUs (AMD EPYC).", "r²SCAN single point, 9 runs (10 atoms): from 13 s (160 k-points, light settings) to 66 s (160 k-points, spin-polarised, light settings) on 4 vCPUs (Intel Xeon), summing to 5.0 min.", "r²SCAN single point, 3 runs (20 atoms, 96 k-points, spin-polarised, light settings): 13 to 25 s each on 16 vCPUs, summing to 57 s.", "r²SCAN relaxation, 3 runs (10 atoms): from 22 s (384 k-points, 6 steps) to 38 s (160 k-points, spin-polarised, 4 steps) on 16 vCPUs (Intel Xeon), summing to 91 s.", "r²SCAN single point with band energies (10 atoms, 192 k-points, bands at 118 k-points): 11 s on 16 vCPUs (Intel Xeon).", "Together these used 63 vCPU-minutes."]}}